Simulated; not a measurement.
{"formula": "Y4Mg3In", "space_group": "R-3m", "property": "optical response and colour of a metal", "method": {"name": "r²SCAN", "program": "dft", "known_error": "In our tests on 21 metals, its reflectance near 633 nm missed the measured one by 4 percentage points in the median, but by 19 to 28 in copper, TiN and AuAl₂, and in an earlier test by 38 in VN."}, "notes": ["The spectrum is that of independent particles, without local fields or spin–orbit coupling. The free electrons' damping isn't calculated, but taken as 0.1 eV. The transitions between bands are smeared by 0.1 eV, and their lifetimes, which would smooth peaks and dips, are left out.", "A reflectance is a flat surface's at normal incidence, and the colour is that of its mirror reflection in daylight. They and ε are means over polarisations. The film is free-standing and has that mean ε, and the sunlight is AM1.5G. The sphere is far smaller than the wavelength, and a value for a range is a mean over photon energy.", "The lowest plasmon is taken as the first energy at which ε₁ rises through zero with an ε₂ under 2, or under 5 if that zero is sharp. The strongest peak of energy loss can lie far higher. Over 8 eV ε₁ often grazes zero, so the plasmon can be many eV wide, and another zero could have counted. Its energy hasn't been tested against measurement."], "values": {"unscreened_plasma_energy_of_free_electrons_eV": 2.83, "polarisation_of_plasmon_and_onset": "none, as they are those of the mean ε", "lowest_plasmon_eV": 11.84, "interband_onset_eV": null, "reflectance_percent": {"450 nm": 53, "550 nm": 53, "633 nm": 51, "650 nm": 51}, "permittivity_at_633_nm": {"ε1": 1.1, "ε2": 18}, "interband_ε2": {"0.5 eV": 39, "0.75 eV": 19, "1 eV": 20, "1.25 eV": 23, "1.5 eV": 23, "2 eV": 18, "3 eV": 12, "5 eV": 5.3}, "colour_CIELAB": {"L*": 78, "a*": 0, "b*": -1, "C*": 1}, "sunlight_absorbed_by_an_opaque_piece_percent": 46, "daylight_through_a_10_nm_film_percent": 25, "width_of_hyperbolic_range_eV": 0.0, "absorption_of_a_small_sphere_in_water_um2_per_um3": {"400 to 700 nm": 17, "700 to 1350 nm": 5.9}, "mean_interband_ε2_from_800_to_2500_nm": 22}, "structure": {"cell": {"a": 5.357, "c": 26.298}, "sites": [["Y", "6c", 0, 0, 0.1257], ["Y", "6c", 0, 0, 0.3759], ["Mg", "3a", 0, 0, 0], ["Mg", "6c", 0, 0, 0.2532], ["In", "3b", 0, 0, 0.5]], "relaxed_in": "r²SCAN", "starting_structure": "a calculated one from the Alexandria database"}, "ground_state": {"method": "r²SCAN", "program": "dft", "energy_above_hull_meV_per_atom": 0, "magnetic_order": "none"}, "notes_on_the_results": {"notes": ["The mean ε₁ first rises through zero at 0.82 eV, but with an ε₂ of 21 that is too damped to count as a plasmon. The lowest zero that is sharp, or has little loss, is the plasmon at 11.84 eV.", "Up to 8 eV, the mean ε₂ of the transitions between bands has a local peak of 6.1 at 5.6 eV. It is already over 1 at 0.3 eV, the lowest energy that is looked at, so no onset is given. A clear window, in which it stays under 1 just above the plasmon, is looked for only where the plasmon lies under 5 eV.", "At 633 nm, depending on the polarisation, it reflects 50% across c and 53% along c, a contrast of 3 points.", "Between 0.5 and 5 eV, a small sphere of it in water absorbs with its most prominent peak at 4.33 eV, where its cross-section for each volume is 102 μm² per μm³ and ε is −2.5 + 3.9i for the polarisation that absorbs most. The sphere's plasmon needs ε₁ near −3.5 and a small ε₂.", "From 1.59 eV to 1.72 eV, ε₁ is negative for one polarisation and positive for another, and that is the widest of several such stretches. But to count as hyperbolic it has to be larger in size than ε₂ in both, and no such range is 0.05 eV wide. Within that stretch it comes nearest at 1.64 eV, where ε is −0.74 + 21i across c and 3.2 + 22i along c."]}, "run_times": {"this_property": ["r²SCAN single point with independent-particle optics (8 atoms, 256 k-points, 125 bands, k·p interpolation between the k-points): 70 s on 4 vCPUs (AMD EPYC)."]}}